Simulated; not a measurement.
{"formula": "MoIr2Al8", "space_group": "Immm", "property": "magnetic ground state among collinear orders", "method": {"name": "r²SCAN", "program": "dft", "known_error": "On metals with no moment on V to Ni or in an f shell in our tests, it told rightly whether a magnet has a net moment or is an antiferromagnet in 4 of 7, gave moments to 7 of 18 that have no magnetic order, and made weak magnets' moments several times too large. Its competing phases and elements may have used any of our builds. Put on one zero, their energies agreed within 0.13 meV per atom in nine of ten, but about one magnetic run in fifty ended in another state."}, "notes": ["The moments are spins alone, and a site's is that within a sphere whose radius is about 0.4 of its atom's shortest bond.", "The values with spin–orbit coupling rest on a further run, with no atom moved and the spins started along c. All the others leave it out.", "The polarisation is averaged over about 0.1 eV.", "r²SCAN can give a metal moments that are too large, or that the real one lacks, and can choose the wrong order."], "caution": "Some of these results are doubtful; see the notes after them.", "structure": {"cell": {"a": 4.043, "b": 7.453, "c": 11.008}, "sites": [["Mo", "2a", 0, 0, 0], ["Ir", "4i", 0, 0, 0.2987], ["Al", "4h", 0, 0.1876, 0.5], ["Al", "4j", 0.5, 0, 0.1501], ["Al", "8l", 0, 0.2801, 0.1598]], "relaxed_in": "r²SCAN", "starting_structure": "a calculated one from the Alexandria database"}, "values": {"magnetic_order": "ferromagnetic", "kind_of_order_is_decided_in_this_method": false, "net_moment_μB_per_formula_unit": 0.55, "magnetisation_T": 0.039, "site_moments_μB": {"Mo": 0.4}, "spin_polarisation_at_fermi_level_percent": 30, "with_spin_orbit": {"sizes_of_spin_moments_μB": {"Mo": 0.41}, "net_spin_moment_μB_per_formula_unit": 0.57}, "without_it_on_the_same_k_points": {"sizes_of_spin_moments_μB": {"Mo": 0.41}, "net_spin_moment_μB_per_formula_unit": 0.58}, "list_of_orders": [{"order": "parallel spins", "energy_meV_per_magnetic_atom": 0}, {"order": "spins opposed in half of the Mo–Mo pairs at 6.95 Å", "energy_meV_per_magnetic_atom": 2.0}, {"order": "spins opposed in all of the Mo–Mo pairs at 6.95 Å", "energy_meV_per_magnetic_atom": 3.5}, {"order": "no moments", "energy_meV_per_magnetic_atom": 70}]}, "ground_state": {"method": "r²SCAN", "program": "dft", "energy_above_hull_meV_per_atom": 12}, "notes_on_the_results": {"notes": ["By their coarse meshes of k-points, the list's energies can be several meV off.", "The magnetic order is undecided, since the lowest states are too close to rank with confidence. One of them has opposed spins and no net moment, and the values are for another.", "This is the lowest state found from six collinear starts. The list's distances and energies, per Mo, are from rougher runs with fewer k-points, on the structure relaxed from parallel spins. With the full k-points, and relaxed only where that promised a gain, the best other state lies 2.2 meV per Mo higher."]}}